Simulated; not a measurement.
{"formula": "Cu2CdSiTe4", "space_group": "I-42m", "property": "point defect", "of": {"defect": "Li on Cd's site"}, "method": {"name": "r²SCAN+rVV10 supercell at one k-point, searched from several starting structures in PBEsol, corrected for its size, and set against HSE06's band edges", "program": "VASP 6.6.1, with our DFT code for the band edges and the permittivity, and pydefect 0.10.1 for the correction", "known_error": "Twenty-four acceptors' levels were 0.26 eV from measured ones on average, and mostly too deep; formation energies were 0.5 eV off for Schottky and Frenkel pairs, nearly all in halides, and a like calculation of neutral oxygen vacancies was 0.8 eV off."}, "notes": ["Charges from +1 to −1 were calculated, in a supercell of 48 atoms whose images lie 11.3 Å apart. There, at one mean-value k-point, away from Γ, VASP relaxed six defect structures with PBEsol, and then, with r²SCAN+rVV10, the best at each charge that the defect held. A relaxation stops, often at its first step in the second functional, once it is predicted to gain under 4 meV more in the first or 8 meV in the second, and that gain is counted. One that runs out of steps may have up to 50 meV left. The size correction (after Kumagai and Oba) uses a static permittivity of 12.4 to 12.6 by axis.", "Only the nearest neighbours are listed, so longer bonds may be left out.", "The remaining notes are on the crystal's structure and ground state.", "r²SCAN+rVV10 puts Cu's and Ag's filled d levels too high, so such a compound's gap is typically 0.6 to 1.1 eV too narrow, and can close.", "With spin–orbit coupling a gap in r²SCAN+rVV10 is usually too narrow, so it needn't be nearer the real one than the gap without."], "values": {"host_band_gap_eV": 1.29, "stable_charges": [0, -1], "transition_levels": [{"charges": "0/-1", "above_valence_band_eV": 0.04, "below_conduction_band_eV": 1.25, "kind": "shallow acceptor"}], "formation_energy_with_fermi_level_at_valence_band_top_eV": {"0": 0.54, "-1": 0.57}, "formation_energy_with_fermi_level_in_mid_gap_eV": -0.07, "growth_for_these_energies": {"favours_the_defect": "most", "chemical_potentials_from_elements_at_0_K_eV": {"Li": -1.77, "Cd": -0.89}, "in_equilibrium_with": ["the phases into which the crystal would decompose, in its place", "solid CdTe from the Materials Project", "solid Cu₃SiTe₄ from Alexandria", "solid LiSiTe₂ (structure by analogy)"]}}, "structure": {"cell": {"a": 6.116, "c": 11.785}, "sites": [["Cu", "4d", 0, 0.5, 0.25], ["Cd", "2a", 0, 0, 0], ["Si", "2b", 0, 0, 0.5], ["Te", "8i", 0.2299, 0.2299, 0.3652]], "relaxed_in": "r²SCAN+rVV10", "starting_structure": "a calculated one from the Materials Project"}, "ground_state": {"method": "r²SCAN+rVV10", "program": "our DFT code", "energy_above_hull_meV_per_atom": 8, "magnetic_order": "none"}, "notes_on_the_results": {"notes": ["Aligned by the mean electrostatic potential, HSE06's valence-band top lies 0.43 eV below r²SCAN+rVV10's, and its conduction-band bottom 0.12 eV above r²SCAN+rVV10's, whose gap is 0.75 eV with the supercell's settings. These values leave out spin–orbit coupling, which narrows the ground state's gap by 0.17 eV. Unless it is said below, a deep level stays put while those edges move, so its depth changes by that edge's shift.", "The level (0/−1) is shallow: no deeper state of its hole was found by a search that began in PBEsol, and a hydrogen-like model with a calculated band mass of 0.46 free-electron masses binds it by roughly 0.04 eV.", "At a charge of −1, it has 4 Te at 2.75 Å, where Cd had 4 Te at 2.83 Å.", "These energies put the crystal 8 meV per atom above its competing phases of other formulas, which is within the functional's error, so it is taken as level with them, which narrows the chemical potentials' range or fixes them.", "With the Fermi level less than 0.72 eV below the conduction-band bottom its energy is below zero, so it would form until it had pushed the Fermi level back."]}, "run_times": {"this_property": ["Our DFT code, r²SCAN single point, 2 runs (8 atoms): 11 s (75 k-points) and 17 s (200 k-points) on 4 vCPUs (Intel Xeon).", "Our DFT code, r²SCAN single point with band energies, 3 runs (8 atoms, 5×5×5 k-mesh): from 7 s (bands at 4 k-points) to 17 s (bands at 70 k-points) on 4 vCPUs (AMD EPYC), summing to 32 s.", "Our DFT code, HSE06 single point with band energies (8 atoms, 75 k-points, bands at 3 k-points): 75 s on 16 vCPUs (Intel Xeon).", "Our DFT code, r²SCAN DFPT Γ-point phonons, permittivity and Born charges with their ground state (8 atoms, 200 k-points, further k-points of its own for the field's response): 4.3 min on 4 vCPUs (Intel Xeon 6975P-C).", "pydefect, finite-size charge corrections, 5 runs: 2 to 3 s each on 4 vCPUs, summing to 11 s.", "Its runs, timed or not, include those on the perfect crystal, and any on an element, but not those behind its hull of competing phases."]}}